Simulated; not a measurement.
{"formula": "Ba3CrO5", "space_group": "I4/mcm", "property": "electric field gradients and quadrupole couplings", "method": {"name": "r²SCAN+U (U = 1 eV on Cr)", "program": "dft", "known_error": "In our tests on 74 crystals, none a known magnet or with a U, 83 quadrupole couplings lay typically 10% from the measured ones, but small ones can be far off, and in four salts with nearly degenerate d orbitals Fe's Mössbauer splittings were mostly 1.6 to 3 times too large."}, "notes": ["The gradients are for atoms at rest. Vzz is the tensor's principal value of largest size. A coupling is the size of eQVzz/h, for the isotope's tabulated quadrupole moment Q (Stone, IAEA, INDC(NDS)-0833, 2021). A site's number counts its element's sites in the structure's order.", "The gradients are those of the magnetic state, whose order, uneven filling of the orbitals or slight distortion can give a site a gradient or an asymmetry that the structure's symmetry forbids. Where it makes a site's atoms differ, the largest is given. An NQR line leaves out the hyperfine field of that order, which would split it.", "The remaining notes are on the crystal's structure and ground state.", "In our tests on oxides, the gap in r²SCAN with a U missed measured ones by 0.5 eV on average, and was about as often too wide as too narrow.", "r²SCAN+U can choose the wrong magnetic order, or give one to a crystal that really has none."], "caution": "The crystal's structure or ground state is in some doubt; see the notes after the results.", "structure": {"cell": {"a": 7.285, "c": 11.722}, "sites": [["Ba", "4a", 0, 0, 0.25], ["Ba", "8h", 0.1799, 0.6799, 0], ["Cr", "4b", 0, 0.5, 0.25], ["O", "4c", 0, 0, 0], ["O", "16l", 0.1358, 0.6358, 0.3424]], "relaxed_in": "r²SCAN+U (U = 1 eV on Cr)", "starting_structure": "a calculated one from the Materials Project"}, "values": {"sites": {"Ba1": {"Vzz_1e21_V_per_m2": -6.2, "asymmetry": 0.0, "isotope": "137Ba", "quadrupole_coupling_size_MHz": 35.4, "highest_NQR_line_MHz": 17.7}, "Ba2": {"Vzz_1e21_V_per_m2": -15.0, "asymmetry": 0.0, "isotope": "137Ba", "quadrupole_coupling_size_MHz": 85.6, "highest_NQR_line_MHz": 42.8}, "Cr": {"Vzz_1e21_V_per_m2": -2.8, "asymmetry": 0.0, "isotope": "53Cr", "quadrupole_coupling_size_MHz": 10.1, "highest_NQR_line_MHz": 5.07}, "O1": {"Vzz_1e21_V_per_m2": 2.38, "asymmetry": 0.0, "Vzz_axis": "along c (towards a neighbouring Ba)", "isotope": "17O", "quadrupole_coupling_size_MHz": 1.47, "highest_NQR_line_MHz": 0.442}, "O2": {"Vzz_1e21_V_per_m2": 3.32, "asymmetry": 0.39, "Vzz_axis": "towards a neighbouring Cr", "isotope": "17O", "quadrupole_coupling_size_MHz": 2.06, "highest_NQR_line_MHz": 0.6}}}, "ground_state": {"method": "r²SCAN+U", "program": "dft", "energy_above_hull_meV_per_atom": 0, "magnetic_order": "antiferromagnetic"}, "notes_on_the_results": {"notes": ["By Löwdin's projections, O1's p orbital along the axis of Vzz holds 1.65 electrons, and the two across it 1.68 each on average; O2's p orbital along the axis of Vzz holds 1.55 electrons, and the two across it 1.69 each on average. These counts move charge from anions to cations, so they compare only between sites with like neighbours, and to about 0.03 electron. So small an imbalance says little about the gradient.", "The remaining notes are on the crystal's structure and ground state.", "The electrons with a U may settle in several states, and this is the lowest that a search found in this cell."]}, "run_times": {"this_property": ["r²SCAN+U single point with electric field gradients (18 atoms, 5×5×5 k-mesh, spin-polarised): 94 s on 4 vCPUs (AMD EPYC).", "r²SCAN+U single point (18 atoms, 5×5×5 k-mesh, spin-polarised): 1.7 min on 4 vCPUs (AMD EPYC).", "Together these used 13 vCPU-minutes."]}}